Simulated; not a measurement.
{"property": "XPS core-level shifts at a defect", "host": "4H-SiC", "formula": "SiC", "space_group": "P6_3mc", "defect": "Be on a site of Si next to P on a site of Si", "symbol": "Be_Si–P_Si(-1)", "charge": -1, "series": ["Core-level shifts of P in 4H-SiC", "Core-level shifts of Be in 4H-SiC", "Core-level shifts of the host's atoms around a guest on a site of Si next to P on a site of Si in 4H-SiC"], "method": "Every value is calculated by DFT, and not measured, in the plane-wave PAW program VASP 6.6.1. The cell has 160 sites, on a lattice from r²SCAN in our DFT code, with one mean-value k-point, a cutoff of 410 eV and the PAW files Be_GW, C, P_GW and Si_GW. The start is the lowest state of this charge in an earlier search of many sites, shapes and spins, in r²SCAN and HSE06. Its relaxation is in the meta-GGA r²SCAN, as a closed shell. That state's bonds, charges and core levels are used to choose at most three atoms, within 5.5 Å of the defect. On that structure, r²SCAN, the screened hybrid HSE06 and the GGA PBEsol give each one's binding energy as the difference of two total energies (ΔSCF), without and with a whole core hole. Its electron leaves the cell, the valence electrons relax, and the atoms and the other core electrons are held. The hole has no spin, and there is no spin–orbit coupling. Such an energy holds a constant of the PAW file, so only its shift is given, from a reference in the same supercell. Our own code aligns each cell with the perfect one by its far atoms' core levels, and takes out the potential of a charged defect's images, as Kumagai and Oba's point charges (Phys. Rev. B 89, 195205) in the crystal's calculated static permittivity. Bader charges are from critic2, with the smooth valence density summed in the whole density's basins, so they can differ from all-electron ones. The warm-ups start from neutral atoms' density, which in a charged cell draws a harmless warning from VASP's mixer (BRMIX).", "definitions": "A positive shift is to a higher binding energy. It's that between two peaks of one sample, with one Fermi level, in the limit of few defects. A defect that moves the Fermi level also moves all the peaks together, which isn't counted. A charged defect's own potential is counted, with no screening by free carriers or by a nearby defect of the other sign. The initial-state part is from the Kohn–Sham core level in the ground state, and the screening part is the rest, which is negative where the electrons screen the hole better than at the reference. The final state is the one that an SCF with a closed shell reached, and there are no satellites, widths or intensities. Few atoms lie beside a dilute defect, so a shift doesn't show that its peak could be seen. A small v is a vacancy.", "lab_check": "This method missed its lab check, whose mark was a mean miss of 25%. On 36 shifts of a host's atom with one or two known bonds changed, r²SCAN's mean miss was 0.63 eV, or 56% of the measured shifts' mean size (59% in HSE06 and 52% in PBEsol). Of the 34 that were measured at 0.3 eV or more, it gave 33 the right sign and 1 almost no shift, but it gave the smaller shift of Si–H in silicon the wrong sign. All are lines of O, C, Si, Ge or As, so no metal's line was checked, and none was measured at a lone defect in a bulk crystal. They are of the same bond at a surface, at an interface or in a film, where its strain, screening and charge differ. Our shift was too large in 13 of the 14 where our defect was charged (mostly O–H), and too small in 15 of the 22 where it was neutral. On 6 shifts between two forms of a guest, mostly in heavily doped or implanted samples, r²SCAN's mean miss was 2.55 eV (89%), with every sign right. Most of that miss is from two shifts in SiO₂ between forms of opposite charge, which it made about 2.5 times too large.", "known_error": "In our tests in r²SCAN, a cell about twice as large moved 35 shifts at 16 charged defects by a mean 0.02 eV (1.5% of their mean size) and at most 0.08, and 12 shifts at 6 neutral ones by a mean 0.04 eV (6%) and at most 0.15, at a deep defect in silicon. A cutoff of 600 eV with harder PAW files for the light elements moved 20 shifts by a mean 0.01 eV (0.7%). Like atoms' core levels in the perfect cells differ by up to 0.04 eV, and mostly by under 0.01, so a shift of under 0.1 eV means little. Searching 61 defects again, with three times the random moves, found a lower state at 7 of their 183 stable charges (4%).", "notes": ["In our tests on a few gas molecules, the frozen core of this PAW file for P made P 2p shifts about 8% larger than all-electron ΔSCF's in PySCF.", "For Be 1s, r²SCAN's initial-state shifts are rough, and so are its screening parts. The whole shifts aren't affected."], "lines": [{"line": "P 2p", "atom": "P1", "which": "the defect's own P", "neighbours_in_r²SCAN": "4 C at 1.76 to 1.84 Å", "Bader_charge_in_r²SCAN_e": 2.34, "against": "the line of P_Si(+1) in the same crystal", "shift_eV": {"r²SCAN": -0.99, "HSE06": -0.99, "PBEsol": -0.96}, "agreement_between_methods": "The three methods agree on the sign. They span 0.03 eV, or 3% of their mean size.", "parts_in_r²SCAN_eV": {"initial_state": -0.99, "screening": 0.0}, "alignment_and_images_included_in_r²SCAN_eV": -0.74, "reference_sites_in_r²SCAN": [{"neighbours": "4 C at 1.82 Å", "Bader_charge_e": 2.33}]}, {"line": "Be 1s", "atom": "Be2", "which": "the defect's own Be", "neighbours_in_r²SCAN": "4 C at 1.87 to 1.97 Å", "Bader_charge_in_r²SCAN_e": 1.64, "against": "the line of Be_Si(-2) in the same crystal", "shift_eV": {"r²SCAN": 0.49, "HSE06": 0.49, "PBEsol": 0.47}, "agreement_between_methods": "The three methods agree on the sign. They span 0.02 eV, or 4% of their mean size.", "alignment_and_images_included_in_r²SCAN_eV": 0.34, "reference_sites_in_r²SCAN": [{"neighbours": "4 C at 1.90 to 1.91 Å", "Bader_charge_e": 1.64}]}, {"line": "C 1s", "atom": "C3", "which": "the C whose bonds the defect changes most, or one of several such, which is on or near a site of its own, 1.8 Å from the nearest part of the defect", "neighbours_in_r²SCAN": "1 P at 1.76 Å, 2 Si at 1.87 Å and 1 Be at 1.97 Å", "Bader_charge_in_r²SCAN_e": -2.5, "against": "the line of C on the same kind of site in the perfect crystal", "shift_eV": {"r²SCAN": -0.52, "HSE06": -0.53, "PBEsol": -0.49}, "shift_from_the_mean_line_of_all_its_sites_eV": {"r²SCAN": -0.55, "HSE06": -0.55, "PBEsol": -0.51}, "agreement_between_methods": "The three methods agree on the sign. They span 0.04 eV, or 8% of their mean size.", "parts_in_r²SCAN_eV": {"initial_state": -0.48, "screening": -0.04}, "alignment_and_images_included_in_r²SCAN_eV": -0.41, "reference_sites_in_r²SCAN": [{"is_this_atom's": true, "share": 0.5, "neighbours": "4 Si at 1.88 to 1.90 Å", "Bader_charge_e": -2.73, "shift_from_the_mean_eV": -0.03}, {"share": 0.5, "neighbours": "4 Si at 1.89 Å", "Bader_charge_e": -2.73, "shift_from_the_mean_eV": 0.03}]}], "structure_in_r²SCAN": {"shape": "One P lies on a 4-fold site of Si, with 4 C at 1.76 to 1.84 Å. One Be lies on a 4-fold site of Si, with 4 C at 1.87 to 1.97 Å. Those two atoms are 3.06 Å apart. The site of Si that holds P is of kind 1 of 2, which has 4 C at 1.88 to 1.89 Å in the perfect crystal. The site of Si that holds Be is of kind 2 of 2, which has 4 C at 1.89 to 1.90 Å in the perfect crystal.", "largest_force_eV_per_Å": 0.02, "triplet_above_the_closed_shell_at_this_structure_and_k_point_eV": 2.81, "nearest_and_most_shifted_atoms": {"columns": "atom, x, y and z (Å from the defect's middle), Bader charge (e), and initial-state shift (eV; Be 1s, C 1s, P 2p and Si 2p) from its own site in the perfect crystal, or for one of the defect's own atoms from its reference", "rows": ["P1 0.746 -0.431 1.264 +2.34 -0.99", "Be2 -0.745 0.431 -1.264 +1.64 +0.47", "C3 -0.698 0.404 0.702 -2.50 -0.48", "C4 2.261 0.406 0.672 -2.47 +0.42", "C5 0.780 -2.162 0.672 -2.47 +0.41", "C6 0.789 -0.456 3.109 -2.49 +0.44", "C7 0.785 -0.454 -1.885 -2.76 -1.37", "C8 -0.757 2.223 -1.869 -2.75 -1.38", "C9 -2.302 -0.456 -1.869 -2.75 -1.38", "Si10 -2.266 -0.449 1.262 +2.74 -0.40", "Si11 2.267 0.417 -1.270 +2.72 -0.50", "Si12 -0.745 2.187 1.260 +2.73 -0.38", "Si13 0.772 -2.173 -1.269 +2.72 -0.51", "Si14 0.773 -0.446 -3.726 +2.74 -0.64", "Si15 -2.289 -0.445 -3.713 +2.73 -0.64", "Si16 -0.758 2.207 -3.713 +2.73 -0.64", "Si17 -2.292 -2.186 -1.257 +2.73 -0.65", "Si18 -3.792 0.422 -1.258 +2.73 -0.67", "Si19 -2.264 3.073 -1.258 +2.73 -0.66"]}, "references": {"Be_Si(-2)": "One Be lies on a 4-fold site of Si, with 4 C at 1.90 to 1.91 Å. The site of Si that holds Be is of kind 2 of 2, which has 4 C at 1.89 to 1.90 Å in the perfect crystal.", "P_Si(+1)": "One P lies on a 4-fold site of Si, with 4 C at 1.82 Å. The site of Si that holds P is of kind 1 of 2, which has 4 C at 1.88 to 1.89 Å in the perfect crystal."}, "primitive_cell_Å": ["3.0779 0.0000 0.0000", "-1.5390 2.6655 0.0000", "0.0000 0.0000 10.0772"], "supercell_matrix": [[0, 4, 0], [2, -1, -1], [-5, -2, 0]], "nearest_image_Å": 12.3}, "run_times": ["r²SCAN relaxation in VASP, with core levels and a triplet's single point, 3 runs (160 atoms): 224 to 433 s each on 16 vCPUs (AMD EPYC, Intel Xeon).", "r²SCAN relaxation of the perfect cell in VASP, with core levels and Bader charges (160 atoms): 369 s on 16 vCPUs (AMD EPYC).", "r²SCAN single point in VASP, and its Bader charges in critic2, 4 runs (160 atoms): 214 to 436 s each on 16 vCPUs (AMD EPYC, Intel Xeon).", "r²SCAN single points without a core hole and with each, in VASP, from a semilocal warm-up, 4 runs (160 atoms): 296 to 941 s each on 16 vCPUs (AMD EPYC, Intel Xeon).", "HSE06 single point without a core hole, in VASP, from a semilocal warm-up, 4 runs (160 atoms): 372 to 651 s each on 16 vCPUs (AMD EPYC, Intel Xeon).", "HSE06 single point with a core hole, in VASP, from a semilocal warm-up, 7 runs (160 atoms): 361 to 755 s each on 16 vCPUs (AMD EPYC).", "PBEsol single points without a core hole and with each, in VASP, from a semilocal warm-up, 4 runs (160 atoms): 174 to 345 s each on 16 vCPUs (AMD EPYC).", "PBEsol single point without a core hole, in VASP, from a semilocal warm-up (160 atoms): 72 s on 16 vCPUs (AMD EPYC)."]}